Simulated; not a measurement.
{"material": "perovskite CaTiO₃ with 6 Sr for Ca and 6 Zr for Ti in 8 formula units, with its cations in a quasi-random order, stress-free", "wanted": "its permittivity, soft modes and gap, as a capacitor's dielectric", "series": ["perovskite ATiO₃ with 6 Sr for A and 6 Zr for Ti in 8 formula units, with its cations in a quasi-random order, stress-free: A changes", "perovskite CaTiO₃ with n times 1 Sr for Ca and 1 Zr for Ti, with its cations in a quasi-random order, stress-free: the share changes", "perovskite CaTiO₃ with 6 M for Ca and 6 Zr for Ti in 8 formula units, with its cations in a quasi-random order, stress-free: M changes", "perovskite CaTiO₃ with 6 Sr for Ca and 6 M for Ti in 8 formula units, with its cations in a quasi-random order, stress-free: M changes", "perovskite CaTiO₃ with 6 Sr for Ca in 8 formula units, made neutral, with its cations in a quasi-random order, stress-free: what makes it neutral changes"], "method": "Plane-wave PAW DFT in VASP 6.6.1 (a patched build, r10), at 0 K and without spin, in a neutral periodic cell, Ca₂Sr₆Ti₂Zr₆O₂₄. It has a cutoff of 600 eV, mostly the GW potentials, a correction for Pulay stress, and 8 k-points, moved a quarter of a step off Γ. Its cations' order is the one in that cell whose pair correlations are nearest to a random alloy's. The learned potential PET-MAD searched for distortions from 34 shaken starts, and PBEsol relaxed its lowest 3 minima and went on from the lowest. As the cell repeats, its remaining Ca and Ti atoms form endless rows of sites under 4 Å apart. Each functional relaxed the atoms and the lattice itself, and went on downhill wherever a vibration at Γ was unstable, alone or with a strain, whose stiffness was taken from the learned potential. So only distortions with this cell's period were tried. Force constants are by central differences: along all 117 directions in PBEsol, and along the soft and polar ones (19 in r²SCAN+rVV10 and 19 in the LDA) in the others, with PBEsol's between the rest. Optical permittivities and Born charges are by perturbation theory, which VASP doesn't have for meta-GGAs. So each permittivity that is labelled r²SCAN+rVV10 has that functional's structure and forces, but PBEsol's optical part and Born charges on that structure. For fields of 1 MV/cm, the atoms are relaxed at fixed strain under the field's forces on their zero-field Born charges, with the symmetry that the field leaves. Gaps are on a finer mesh through Γ. A hybrid's is for the r²SCAN+rVV10 structure, as PBEsol's gap there plus the hybrid's change from it on a coarse mesh. The dielectric-dependent hybrid is PBE0 with its share of exact exchange set to 1 over PBEsol's mean optical permittivity there.", "definitions": "Permittivities are relative and at fixed strain, for one domain with classical ions at 0 K, and have no part from moving walls, hopping defects or carriers. a, b and c are the conventional axes of the ideal perovskite structure, as this cell deforms them. Where it shears them, values along a, b and c are along the three perpendicular directions that lie nearest to them. A mean is a third of the trace. A numerical range is for every force constant being 0.1 eV/Å² stiffer or softer, and a permittivity is given as over a value where a direction that carries a dipole is too flat to resolve. The permittivity between two fields is the change in electric displacement over the change in field, each applied to the relaxed cell. An axis's soft mode is the lowest transverse vibration that gives at least a tenth of the ions' permittivity along it, or else the one that gives most. Where several give about a tenth, a slight change in the forces can change which that is. A negative frequency is an imaginary one. A polar distortion is one that allows a polarisation which the ions on their ideal sites wouldn't, and may be only a dopant's off-centring. Shifts are from the nearest ideal sites, less the anions' mean shift. Their polarisation has no part from the electrons, and includes that of the atoms that move around a dopant or vacancy, which isn't ferroelectricity. Space groups hold within 0.012 Å, and coordinations are Hoppe's effective ones. A cell's framework is the bonds of the cations on Ti's sites, up to 1.3 times each one's mean length. The cell counts as its phase while it keeps most of the ideal framework's bonds, gains few others, and keeps roughly its shape, so it may be tilted, distorted, or rebuilt around a dopant.", "known_errors": ["Against measurements, where the first method is judged by marks that were set beforehand. In these checks alone, a cell with any polar distortion counts as having a 1/ε of 0, since none of the measured crystals is ferroelectric.", "1/ε of zirconates, hafnates, scandates and like perovskites at room temperature, in r²SCAN+rVV10, PBEsol and the LDA: 22 values are off by a mean 10%, 13% and 11%, or with signs −2.5%, −8% and −2.3% (mark 20%). That passes.", "1/ε between undoped oxides or their axes, in r²SCAN+rVV10, PBEsol and the LDA: 20 changes are off by 23%, 24% and 26% of their mean size (mark 50%); the sign is right in 20, 20 and 20 of 20 (mark 80%). That passes. Scored again afterwards, with each polar cell's own permittivity: 20 changes are off by 24%, 26% and 26% of their mean size; the sign is right in 20, 19 and 20 of 20.", "1/ε with doping or alloying, in rutile, perovskites and MgO, where Al in rutile has only a sign, in r²SCAN+rVV10, PBEsol and the LDA: 7 changes are off by 132%, 122% and 136% of their mean size (mark 50%); the sign is right in 8, 5 and 7 of 10 (mark 80%). That misses. Scored again afterwards, with each polar cell's own permittivity: 7 changes are off by 62%, 72% and 63% of their mean size; the sign is right in 8, 6 and 7 of 10.", "The permittivity in a field has no check against measurements for such oxides.", "Undoped oxides' soft modes at room temperature, in r²SCAN+rVV10, PBEsol and the LDA: 11 values are off by a mean 17%, 27% and 15%, or with signs −14%, −27% and −9% (mark 15%). That misses.", "Undoped oxides' lattice constants at room temperature, in r²SCAN+rVV10, PBEsol and the LDA: 12 values are off by a mean 0.2%, 0.3% and 1.2%, or with signs −0.2%, −0.3% and −1.2% (mark 0.5%). That passes.", "Undoped oxides' optical permittivity, which for the first method is PBEsol's on its structure, in r²SCAN+rVV10, PBEsol and the LDA: 7 values are off by a mean 15%, 16% and 15%, or with signs 15%, 16% and 15% (mark 10%). That misses.", "Undoped oxides' gaps, mostly optical ones, in HSE06, the dielectric-dependent hybrid, r²SCAN+rVV10, PBEsol and the LDA: 18 values are off by a mean 8%, 6%, 29%, 42% and 40%, or with signs −2.6%, 3.0%, −29%, −42% and −40% (mark 10%); 11 changes are off by 38%, 20%, 38%, 48% and 43% of their mean size (mark 50%); the sign is right in 10, 11, 10, 9 and 10 of 11 (mark 80%). That passes.", "Undoped CaTiO₃'s permittivity in r²SCAN+rVV10 is about 290 to 590 along its axes, against a measured 170 at room temperature (quoted by Železný and others).", "A ferroelectric cell's permittivity is that of one frozen domain. So a dopant or strain that makes it more polar can lower it here, and yet raise it at room temperature, by bringing the Curie point nearer. No such permittivity has a check against measurements.", "A finer k-mesh moved a soft mode's force constant by up to 0.1 eV/Å² in rutile, anatase and SrTiO₃, which is about 3% of a permittivity of 100, and 30% of one of 1,000. Equivalent axes can differ by as much. Four cases were repeated whole on finer meshes, which moved their gaps by under 1%.", "In the first 63 repeats in Quantum ESPRESSO, with other potentials, PBEsol's 1/ε differed by a median 3%. Soft crystals differed more: KTaO₃'s permittivity was about 330 here and 2,500 there, and BaO's 109 and 75.", "A doped cell is one arrangement, and not an average over them. So the arrangement, and the cell's shape, can decide the sign of a change, and of a trend with the share.", "The learned potential slightly favours polar forms. Of the first 135 cells that were searched again from another seed, two ended lower, by 1 and 4 meV per formula unit. "], "doubts": ["Some of these results are doubtful; see the notes after them."], "static_permittivity_along_a_b_c": {"r²SCAN+rVV10": [51.4, 42.7, 55.9], "PBEsol": [58.0, 42.6, 65.0], "LDA": [50.4, 38.7, 54.4]}, "principal_static_permittivities": {"r²SCAN+rVV10": [40.8, 49.9, 59.3], "PBEsol": [41.7, 56.3, 67.5], "LDA": [37.7, 47.9, 58.0]}, "optical_permittivity_along_a_b_c": {"PBEsol on the r²SCAN+rVV10 structure": [4.93, 4.83, 4.94], "PBEsol": [4.92, 4.83, 4.93], "LDA": [4.94, 4.86, 4.94]}, "along c (the most polarisable axis in PBEsol)": {"static_permittivity's_numerical_range": {"r²SCAN+rVV10": [52.9, 59.7], "PBEsol": [60.6, 71.1], "LDA": [51.0, 59.0]}, "permittivity_between_fields_of_±1_MV_per_cm": {"r²SCAN+rVV10": 55.4, "PBEsol": 63.5, "LDA": 53.9}, "polarisation_gained_in_each_field_uC_per_cm2": {"r²SCAN+rVV10": [4.81, 4.82], "PBEsol": [5.54, 5.54], "LDA": [4.6, 4.77]}, "energy_stored_in_each_field_J_per_cm3": {"r²SCAN+rVV10": [2.38, 2.41], "PBEsol": [2.73, 2.74], "LDA": [2.3, 2.39]}}, "soft_mode_along_a_b_c_per_cm": {"r²SCAN+rVV10": [82, 61, 82], "PBEsol": [75, 60, 75], "LDA": [77, 59, 77]}, "its_share_of_the_ions'_permittivity": {"r²SCAN+rVV10": [0.14, 0.34, 0.26], "PBEsol": [0.16, 0.23, 0.26], "LDA": [0.19, 0.11, 0.21]}, "the_cell's_lowest_and_highest_optical_vibration_per_cm": {"PBEsol": [52, 788]}, "gap_eV": {"r²SCAN+rVV10": 3.53, "PBEsol": 3.11, "LDA": 3.08, "HSE06": 4.69, "dielectric-dependent hybrid": 5.01}, "dielectric-dependent_hybrid's_share_of_exact_exchange": 0.204, "space_group": {"r²SCAN+rVV10": "P1, with a polar distortion", "PBEsol": "P1, with a polar distortion", "LDA": "P1, with a polar distortion"}, "a_b_c_A": {"r²SCAN+rVV10": [4.026, 4.06, 4.017], "PBEsol": [4.016, 4.054, 4.006], "LDA": [3.982, 4.015, 3.971]}, "angles_deg": {"r²SCAN+rVV10": [90.2, 89.9, 90.1], "PBEsol": [90.2, 89.9, 90.2], "LDA": [90.2, 89.9, 90.1]}, "volume_per_formula_unit_A3": {"r²SCAN+rVV10": 65.65, "PBEsol": 65.24, "LDA": 63.48}, "mean_polar_shift_of_Ti_along_a_b_c_A": {"r²SCAN+rVV10": [0.012, 0.164, -0.035], "PBEsol": [0.009, 0.173, -0.037], "LDA": [0.009, 0.161, -0.033]}, "mean_angle_at_the_anions_that_join_octahedra_deg": {"r²SCAN+rVV10": 155.8, "PBEsol": 155.3, "LDA": 154.6}, "what_explains_them_in_r²SCAN+rVV10": {"by_element": {"Ca": {"mean_bond_A": 2.458, "shortest_bond_A": 2.341, "coordination": 6.0, "largest_shift_A": 0.37, "mean_PBEsol_born_charge_along_a_b_c_e": [2.5, 2.5, 2.51]}, "Sr": {"mean_bond_A": 2.677, "shortest_bond_A": 2.456, "coordination": 8.5, "largest_shift_A": 0.24, "mean_PBEsol_born_charge_along_a_b_c_e": [2.49, 2.58, 2.47]}, "Zr": {"mean_bond_A": 2.088, "shortest_bond_A": 2.044, "coordination": 6.0, "largest_shift_A": 0.07, "mean_PBEsol_born_charge_along_a_b_c_e": [6.04, 5.91, 6.06]}, "Ti": {"mean_bond_A": 1.947, "shortest_bond_A": 1.822, "coordination": 5.3, "largest_shift_A": 0.18, "mean_PBEsol_born_charge_along_a_b_c_e": [6.03, 5.38, 6.06]}, "O": {"largest_shift_A": 0.63, "mean_PBEsol_born_charge_along_a_b_c_e": [-2.84, -2.78, -2.85]}}, "framework's_bonds": {"ideal": 48, "lost": 0, "new": 0}, "valence_edge": {"over_the_mean_potential_at_the_oxygen_cores_eV": 121.64, "elements'_shares": {"O": 0.95}}, "conduction_edge": {"over_the_mean_potential_at_the_oxygen_cores_eV": 125.16, "elements'_shares": {"Ti": 0.7, "Zr": 0.17, "O": 0.09}}}, "changes": {"from": "perovskite CaTiO₃, stress-free", "1000 over the mean static permittivity": {"r²SCAN+rVV10": 18.0, "PBEsol": 17.9, "LDA": 15.7, "methods_agree_on_the_sign": "yes", "note": "In PBEsol this change is only an estimate, since a direction in the cell that it's compared with is too flat to resolve. With a force constant of 0.02 eV/Å² there, 1000 over that cell's permittivity is 0.2, but it could be from 0 to 0.9."}, "the permittivity between fields of ±1 MV/cm along the most polarisable axis": {"r²SCAN+rVV10": -135.6, "PBEsol": -144.5, "LDA": -95.1, "methods_agree_on_the_sign": "yes"}, "the gap, in eV": {"r²SCAN+rVV10": 0.69, "PBEsol": 0.68, "LDA": 0.66, "HSE06": 0.72, "dielectric-dependent hybrid": 1.15, "methods_agree_on_the_sign": "yes"}}, "r²SCAN+rVV10_structure": {"cell_A": [[8.051, -0.01, 0.004], [-0.01, 8.119, -0.012], [0.004, -0.012, 8.034]], "fractional_positions": {"Ca": "0.9876 0.0395 0.0072; 0.9866 0.5012 0.0199", "Sr": "0.9947 0.9804 0.4970; 0.9991 0.4866 0.4929; 0.5018 0.0210 0.0048; 0.5114 0.9987 0.4902; 0.5076 0.5174 0.9978; 0.5089 0.5195 0.4848", "Zr": "0.2501 0.2507 0.2507; 0.2500 0.2529 0.7519; 0.2459 0.7504 0.2442; 0.2459 0.7516 0.7542; 0.7509 0.2519 0.7481; 0.7541 0.7512 0.7529", "Ti": "0.7478 0.2663 0.2491; 0.7553 0.7655 0.2430", "O": "0.3020 0.2852 0.0029; 0.9921 0.2697 0.2050; 0.2225 0.9983 0.1958; 0.2044 0.2055 0.5009; 0.9994 0.3035 0.8029; 0.1976 0.9993 0.8039; 0.2153 0.6787 0.9999; 0.9895 0.7278 0.2842; 0.2596 0.4982 0.2991; 0.2803 0.7980 0.4980; 0.9990 0.7097 0.7007; 0.2935 0.4987 0.7035; 0.7144 0.2610 0.0102; 0.5101 0.2282 0.2861; 0.7715 0.9902 0.2236; 0.7910 0.2286 0.4912; 0.5017 0.1943 0.7238; 0.8031 0.0002 0.7772; 0.7860 0.7125 0.0087; 0.5084 0.7585 0.2157; 0.7385 0.4899 0.2662; 0.7188 0.7699 0.4898; 0.5008 0.7900 0.7916; 0.7030 0.4993 0.7302"}}, "notes_on_the_results": {"doubts": ["In r²SCAN+rVV10, PBEsol and the LDA the cell is polar, so its permittivity may be a frozen ferroelectric's, and far from that at room temperature."]}, "run_times": ["a search with the learned potential PET-MAD, 3 runs (20 to 40 atoms): 70 to 179 s each on 16 vCPUs (AMD EPYC, Intel Xeon).", "PBEsol relaxation in VASP, 4 runs (40 atoms): 394 to 504 s each on 32 vCPUs (AMD EPYC, Intel Xeon).", "PBEsol forces on displaced atoms in VASP, 13 runs (40 atoms): 1,265 to 2,583 s each on 32 vCPUs (AMD EPYC, Intel Xeon).", "r²SCAN+rVV10 relaxation in VASP (40 atoms): 1,848 s on 32 vCPUs (AMD EPYC).", "PBEsol permittivity and Born charges by perturbation theory in VASP, 2 runs (40 atoms): 1,440 to 1,974 s each on 32 vCPUs (AMD EPYC, Intel Xeon).", "r²SCAN+rVV10 forces on displaced atoms in VASP, 7 runs (40 atoms): 779 to 1,512 s each on 32 vCPUs (AMD EPYC, Intel Xeon).", "r²SCAN+rVV10 relaxation under constant forces in VASP, 2 runs (40 atoms): 1,174 to 1,939 s each on 32 vCPUs (AMD EPYC, Intel Xeon).", "r²SCAN+rVV10 levels on a fine mesh in VASP (40 atoms): 1,143 s on 32 vCPUs (AMD EPYC).", "PBEsol relaxation under constant forces in VASP, 2 runs (40 atoms): 439 to 633 s each on 32 vCPUs (AMD EPYC).", "PBEsol levels on a fine mesh in VASP, 2 runs (40 atoms): 557 to 911 s each on 32 vCPUs (AMD EPYC).", "LDA relaxation in VASP (40 atoms): 415 s on 32 vCPUs (AMD EPYC).", "LDA forces on displaced atoms in VASP, 3 runs (40 atoms): 1,187 to 1,203 s each on 32 vCPUs (AMD EPYC, Intel Xeon).", "LDA permittivity and Born charges by perturbation theory in VASP (40 atoms): 1,062 s on 32 vCPUs (AMD EPYC).", "LDA relaxation under constant forces in VASP, 2 runs (40 atoms): 430 to 433 s each on 32 vCPUs (Intel Xeon).", "LDA levels on a fine mesh in VASP (40 atoms): 558 s on 32 vCPUs (AMD EPYC).", "HSE06 single point in VASP, 3 runs (20 to 40 atoms): 455 to 979 s each on 32 vCPUs (AMD EPYC, Intel Xeon).", "dielectric-dependent hybrid single point in VASP (40 atoms): 1,176 s on 32 vCPUs (AMD EPYC).", "PBEsol relaxation in VASP, 4 runs (20 atoms): 103 to 218 s each on 16 vCPUs (AMD EPYC, Intel Xeon).", "PBEsol forces on displaced atoms in VASP, 4 runs (20 atoms): 511 to 692 s each on 16 vCPUs (AMD EPYC, Intel Xeon).", "r²SCAN+rVV10 relaxation in VASP, 2 runs (20 atoms): 630 to 877 s each on 16 vCPUs (AMD EPYC).", "PBEsol permittivity and Born charges by perturbation theory in VASP, 2 runs (20 atoms): 721 to 872 s each on 16 vCPUs (AMD EPYC).", "r²SCAN+rVV10 forces on displaced atoms in VASP, 5 runs (20 atoms): 498 to 1,066 s each on 16 vCPUs (AMD EPYC, Intel Xeon).", "LDA relaxation in VASP, 2 runs (20 atoms): 141 to 265 s each on 16 vCPUs (AMD EPYC).", "LDA forces on displaced atoms in VASP, 4 runs (20 atoms): 151 to 689 s each on 16 vCPUs (AMD EPYC).", "PBEsol levels on a fine mesh in VASP, 2 runs (20 atoms): 107 to 223 s each on 16 vCPUs (AMD EPYC, Intel Xeon)."]}